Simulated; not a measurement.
{"formula": "NiTi4S8", "space_group": "C2/m", "property": "a calculation that gave no result", "of": {"calculation": "the Raman spectrum"}, "method": {"name": "the Raman spectrum, for the crystal as relaxed in r²SCAN", "program": "dft"}, "notes": ["The remaining notes are on the crystal's structure and ground state.", "Without a U, r²SCAN can turn an insulating sulfide or selenide with moments into a metal, as r²SCAN did GaV₄S₈ in our tests, though most such metals had no gap in HSE06 either.", "r²SCAN can give a metal moments that are too large, or that the real one lacks, and can choose the wrong order."], "structure": {"cell": {"a": 11.407, "b": 6.83, "c": 8.161, "beta": 133.81}, "sites": [["Ni", "2a", 0, 0, 0], ["Ti", "4h", 0, 0.2586, 0.5], ["Ti", "4i", 0.2599, 0, 0.0029], ["S", "4i", 0.0334, 0, 0.3257], ["S", "4i", 0.4551, 0, 0.6643], ["S", "8j", 0.2067, 0.2446, 0.1669]], "relaxed_in": "r²SCAN", "starting_structure": "a calculated one from the Materials Project"}, "ground_state": {"method": "r²SCAN", "program": "dft", "energy_above_hull_meV_per_atom": 0, "magnetic_order": "antiferromagnetic"}, "notes_on_the_results": {"notes": ["The electrons settled in another magnetic state."]}, "run_times": {"this_calculation": ["r²SCAN finite-difference Γ-point phonons with their ground state (26 atoms, 180 k-points, spin-polarised): 3.0 h on 16 vCPUs (Intel Xeon)."]}}